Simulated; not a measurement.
{"formula": "PrNi2Sb2", "space_group": "I4/mmm", "property": "orbital make-up of the electronic states", "method": {"name": "r²SCAN, with Löwdin's projections of the states", "program": "our DFT code", "known_error": "In our tests on 61 crystals, our DFT code and VASP agreed within 0.05 eV on a centre and 1 point on a share nine times in ten, but another choice of orbitals often changes a share by 10 to 60% of itself, and typically moves a centre by 0.1 eV, or by 0.3 for an early metal's d and 0.7 for a metal's p."}, "notes": ["Our DFT code projects the states on free atoms' orbitals, made orthogonal by Löwdin's method, and our own script averages over energy, so counts and shares are approximate.", "A shell's centre is the mean energy of the middle 80% of its filled states, over all its element's atoms, and its marks are the means around their 10% and 90% points. Its count includes its share of the bonds, so a formally empty shell has one too.", "Energies are from the Fermi level, and states are counted down to −12 eV, or −17 for Pr 5d, Sb 5s and Sb 5p. A shell may have gaps between its marks, so its centre is a mean and needn't be a level. Weight in a distant band can pull a mark far out, and the centre too.", "Densities of states are of both spins, and are converged to about 5%, except beside narrow peaks and in dips. Those at the Fermi level are averaged over about 0.1 eV, so beside a steep edge they take in its tail.", "The rest of the states lies in shells that aren't named, such as most elements' outer s, or in no orbital, as between the atoms. Most metals' empty p shells aren't projected on, so their neighbours' counts and shares take in part of that weight.", "The d shell of Pr is wide enough to take in part of the neighbours' states, so its weight in the filled states and at the Fermi level can be too high.", "These states are calculated without spin–orbit coupling, which would split Sb 5p.", "The remaining notes are on the crystal's structure and ground state.", "A real form can lie above another if it is made at high pressure or temperature. DFT can also misrank two forms, as r²SCAN puts rutile above anatase, and hcp Co above bcc.", "Pr is calculated as trivalent, with its 4f electrons held in the core, so their moment and levels are left out. Its PAW file is pslibrary's, regenerated with an added f projector that was set by agreement with VASP.", "The ground state's values with spin–orbit coupling are our DFT code's without it, plus the changes that VASP finds in r²SCAN, since our DFT code can't add it with our PAW files that hold 4f electrons in the core."], "caution": "The crystal's structure or ground state is in some doubt; see the notes after the results.", "structure": {"cell": {"a": 4.362, "c": 10.641}, "sites": [["Pr", "2a", 0, 0, 0], ["Ni", "4d", 0, 0.5, 0.25], ["Sb", "4e", 0, 0, 0.3627]], "relaxed_in": "r²SCAN", "starting_structure": "a calculated one from the Materials Project"}, "values": {"filled_shells": {"Pr 5d": {"electrons_per_atom": 2.4, "centre_eV": -2.58, "lower_mark_eV": null, "upper_mark_eV": -0.4}, "Ni 3d": {"electrons_per_atom": 9.0, "centre_eV": -1.95, "lower_mark_eV": -3.5, "upper_mark_eV": -0.8}, "Sb 5s": {"electrons_per_atom": 1.6, "centre_eV": -10.51, "lower_mark_eV": -11.8, "upper_mark_eV": -6.4}, "Sb 5p": {"electrons_per_atom": 3.6, "centre_eV": -4.13, "lower_mark_eV": -6.2, "upper_mark_eV": -1.7}}, "states_at_the_fermi_level_per_eV_per_atom": 0.36, "mean_states_per_eV_per_atom_in_ranges_from_the_fermi_level": {"−1.5 to 0 eV": 0.85, "−0.3 to 0 eV": 0.44, "0 to 0.3 eV": 0.3, "0 to 1.5 eV": 0.37}, "shares_at_the_fermi_level_percent": {"Ni 3d": 43, "Pr 5d": 26, "Sb 5p": 22, "Sb 5s": 2, "the rest": 7}, "states_at_the_fermi_level_per_eV_per_atom_of_its_element": {"Pr 5d": 0.46, "Ni 3d": 0.38, "Sb 5s": 0.02, "Sb 5p": 0.2}}, "ground_state": {"method": "r²SCAN", "program": "our DFT code", "energy_above_hull_meV_per_atom": 40, "magnetic_order_without_4f_moments": "none"}, "notes_on_the_results": {"notes": ["Part of Pr 5d lies far down, among the s bands, which pull its lower mark down to −7.9 eV, so that isn't given as a value.", "Within 1.5 eV of the Fermi level the density of states, per eV and atom and averaged over about 0.1 eV, is highest (1.82) at −0.90 eV. It stays above half of that from −1.08 to −0.63 eV. Within 1.5 eV of the Fermi level it is lowest (0.21) at +0.35 eV.", "The remaining notes are on the crystal's structure and ground state.", "The crystal lies 40 meV per atom above another structure of this formula, one from the Materials Project in space group P4/nmm."]}, "run_times": {"this_property": ["Our DFT code, r²SCAN single point with density of states (5 atoms, 9×9×9 k-mesh, 16×16×16 k-mesh for the density of states): 33 s on 4 vCPUs (AMD EPYC)."]}}